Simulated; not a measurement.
{"material": "amorphous C₉₄H₆ at 3.468 g/cm³", "family": "covalent amorphous films", "design": {"base": "C", "second": "H", "second_percent": 6, "third": null, "third_percent": 0, "fourth": null, "fourth_percent": 0, "packing": 103}, "nominal_atomic_percent": {"C": 94.0, "H": 6.0}, "method": "One cell of this glass, which learned potentials quenched from the melt and DFT then relaxed. One cell's values scatter about the glass's. Springs hindered gas molecules from forming while it was hot, and where there is Si they also hinder any O from bonding to C or H. The density is an input. So fast a quench leaves far more dangling bonds than a real film has, and the composition may really crystallise or unmix. VASP then calculated the cells in r²SCAN+rVV10 at one k-point, without spin. A cell counts as relaxed if no force is over 0.15 eV/Å. A learned potential proposes how the ions follow a strain or a field, and directions in which it slides are pinned. That can leave one cell's modulus a fifth too high. The moduli are Voigt's averages, an upper bound. Neighbours are counted within 0.4 Å of the sum of their covalent radii but not across four-membered rings, and their means are over the atoms other than hydrogen. The mean bond length averages each kind of bond's median, and leaves out bonds to hydrogen. The formation energy is from the elements' crystals and molecules, whose runs had their own cutoff and k-meshes, with no correction. The electrons' responses are plain r²SCAN's. The spectrum is of independent electrons on a finer mesh, with the empty bands raised by HSE06's shift. The index is at 633 nm, from ε∞ in a finite field, with that spectrum's dispersion. A defect's absorption can pull a cell's index below √ε∞.", "check_against_measurements": {"summary": "Against measurements on deposited films, at their measured densities, this method's mean error, and its root-mean-square error in a change, were: Young's modulus 15% high and 31% (9 cases, and 4 with no value); index 31% high and 76% (10 cases, and 7 with no value); dielectric constant κ 4% low and 23% (13 cases, and 1 with no value). Over amorphous materials of all sorts, they were 1% high and 2% for 50 bond lengths, and 1% high and 13% for 53 coordination numbers. The index did no better than predicting no change. No formation energy or thermal conductivity was compared.", "properties": {"Young's modulus": {"bar": "missed, with an error in a change of 31%, against a bar of 22% and 143% for predicting no change", "least_change_taken_as_resolved": "37%"}, "dielectric constant κ": {"bar": "missed, with an error in a change of 23%, against a bar of 15% and 40% for predicting no change", "least_change_taken_as_resolved": "27%"}, "mean bond length": {"bar": "missed, with an error in a change of 2.7% among films, against a bar of 2% and 22% for predicting no change", "least_change_taken_as_resolved": "4%"}, "mean coordination number": {"bar": "missed, with an error in a change of 13% (15% among films), against a bar of 10% and 69% for predicting no change", "least_change_taken_as_resolved": "17%"}}, "failed": {"refractive index": "an error in a change of 76%, against a bar of 3.5% and 18% for predicting no change"}}, "atoms_in_the_cell": {"C": 97, "H": 6}, "density_g_per_cm3": 3.468, "youngs_modulus_gpa": 986.111, "mean_coordination": 3.918, "mean_bond_length_angstrom": 1.511, "formation_energy_ev_per_atom": 0.582, "pressure_gpa": 34.496, "bulk_modulus_gpa": 478.913, "shear_modulus_gpa": 426.215, "hse06_gap_between_levels_at_gamma_ev": 0.687, "failures": ["It gave no response to a field. Its ε∞ was very uneven or far too large, as a level in the gap can make it, and is left out."], "structure_from_the_learned_potential": {"cubic_cell_side_angstrom": 8.246, "positions_angstrom": {"C": [[2.528, 6.288, 1.694], [6.63, 5.163, 7.739], [0.716, 4.985, 6.502], [6.594, 4.093, 2.073], [3.069, 5.889, 8.1], [1.406, 6.339, 6.345], [2.793, 2.182, 4.925], [0.075, 4.919, 5.114], [4.002, 0.891, 1.618], [6.866, 4.496, 5.427], [3.098, 4.591, 6.267], [4.301, 6.13, 4.89], [3.566, 4.217, 1.419], [8.107, 5.17, 7.755], [4.464, 1.776, 6.338], [6.456, 6.921, 6.294], [0.944, 7.212, 7.486], [0.876, 7.909, 2.16], [3.218, 1.001, 5.974], [5.416, 7.602, 7.028], [3.61, 0.828, 3.144], [1.51, 2.961, 5.291], [7.234, 6.163, 2.401], [1.431, 3.29, 2.056], [4.154, 6.945, 6.243], [1.329, 4.272, 3.153], [5.4, 2.285, 0.276], [1.776, 3.164, 7.828], [2.802, 2.077, 8.037], [6.504, 0.797, 5.392], [8.008, 7.0, 1.432], [6.891, 7.969, 0.919], [0.514, 6.191, 0.312], [5.859, 7.969, 3.152], [6.698, 6.82, 3.613], [2.735, 1.53, 1.202], [0.003, 0.041, 7.002], [6.313, 3.416, 3.289], [4.155, 2.527, 7.598], [1.964, 6.378, 3.992], [2.545, 2.448, 2.41], [4.72, 1.559, 3.881], [0.755, 6.371, 4.83], [4.494, 3.824, 4.499], [3.533, 4.795, 4.85], [1.988, 4.023, 0.866], [0.359, 1.481, 0.596], [3.42, 7.685, 3.157], [2.006, 7.13, 2.693], [6.478, 1.657, 7.692], [7.672, 1.51, 2.78], [3.117, 7.137, 0.586], [7.47, 0.653, 8.218], [0.673, 1.713, 5.357], [4.211, 4.922, 0.18], [0.913, 1.195, 6.69], [1.253, 0.871, 4.21], [0.238, 0.332, 3.35], [5.494, 5.825, 4.0], [7.372, 7.876, 5.728], [5.505, 0.474, 4.362], [3.445, 5.329, 2.396], [2.342, 0.905, 7.162], [4.249, 2.492, 4.959], [4.356, 7.753, 1.099], [6.294, 5.482, 6.351], [7.391, 2.055, 5.138], [0.602, 3.741, 4.28], [5.637, 5.739, 0.417], [7.065, 3.164, 5.993], [2.425, 1.581, 3.606], [3.678, 8.022, 5.431], [0.095, 2.408, 1.71], [5.561, 7.314, 0.286], [1.484, 0.593, 1.048], [3.886, 3.234, 2.505], [1.782, 3.883, 6.504], [1.802, 5.486, 0.708], [7.471, 2.612, 3.803], [5.14, 2.503, 2.772], [2.052, 8.013, 8.153], [4.189, 3.992, 7.227], [4.654, 7.26, 2.472], [5.675, 0.946, 6.617], [5.846, 4.389, 4.312], [2.572, 5.048, 3.658], [6.017, 5.411, 1.803], [2.913, 6.023, 6.69], [0.574, 2.275, 7.647], [7.462, 3.532, 1.291], [4.862, 5.839, 2.65], [7.408, 3.972, 8.188], [6.454, 0.677, 2.092], [7.911, 7.391, 4.399], [7.448, 2.841, 7.3], [5.313, 1.616, 1.612], [3.258, 7.101, 4.428]], "H": [[5.134, 3.949, 6.722], [1.691, 0.054, 4.751], [5.243, 5.363, 6.283], [5.664, 3.29, 0.473], [0.805, 5.092, 2.716], [7.853, 5.399, 2.795]]}}, "structure_relaxed_by_dft": {"cubic_cell_side_angstrom": 8.246, "positions_angstrom": {"C": [[2.527, 6.299, 1.682], [6.629, 5.172, 7.741], [0.717, 4.988, 6.493], [6.602, 4.089, 2.066], [3.07, 5.892, 8.09], [1.401, 6.343, 6.334], [2.782, 2.165, 4.924], [0.051, 4.892, 5.11], [4.004, 0.896, 1.621], [6.824, 4.477, 5.425], [3.112, 4.592, 6.249], [4.298, 6.116, 4.875], [3.588, 4.23, 1.434], [8.109, 5.176, 7.744], [4.456, 1.796, 6.336], [6.457, 6.92, 6.292], [0.945, 7.211, 7.496], [0.874, 7.908, 2.156], [3.23, 1.01, 5.961], [5.418, 7.613, 7.044], [3.595, 0.826, 3.134], [1.51, 2.952, 5.291], [7.228, 6.165, 2.416], [1.445, 3.299, 2.053], [4.164, 6.949, 6.227], [1.323, 4.283, 3.148], [5.389, 2.289, 0.29], [1.789, 3.163, 7.826], [2.806, 2.076, 8.033], [6.479, 0.781, 5.406], [8.016, 6.993, 1.441], [6.895, 7.965, 0.94], [0.523, 6.188, 0.31], [5.83, 7.967, 3.172], [6.688, 6.835, 3.617], [2.742, 1.547, 1.205], [8.243, 0.038, 7.014], [6.33, 3.409, 3.279], [4.155, 2.529, 7.604], [1.961, 6.394, 4.0], [2.562, 2.462, 2.417], [4.706, 1.548, 3.885], [0.738, 6.372, 4.835], [4.435, 3.808, 4.374], [3.519, 4.796, 4.825], [2.01, 4.021, 0.865], [0.363, 1.481, 0.601], [3.399, 7.679, 3.138], [2.004, 7.133, 2.688], [6.473, 1.666, 7.708], [7.68, 1.506, 2.779], [3.121, 7.142, 0.583], [7.471, 0.654, 8.236], [0.665, 1.703, 5.362], [4.223, 4.934, 0.176], [0.921, 1.187, 6.695], [1.253, 0.868, 4.211], [0.233, 0.324, 3.353], [5.503, 5.823, 3.995], [7.38, 7.878, 5.749], [5.407, 0.424, 4.422], [3.438, 5.344, 2.389], [2.351, 0.892, 7.149], [4.228, 2.497, 4.95], [4.362, 7.758, 1.094], [6.275, 5.47, 6.364], [7.393, 2.044, 5.131], [0.596, 3.724, 4.269], [5.636, 5.746, 0.419], [7.064, 3.141, 5.986], [2.419, 1.585, 3.603], [3.807, 8.058, 5.365], [0.111, 2.414, 1.711], [5.567, 7.316, 0.292], [1.489, 0.599, 1.05], [3.936, 3.265, 2.598], [1.792, 3.883, 6.499], [1.817, 5.483, 0.686], [7.491, 2.618, 3.797], [5.173, 2.474, 2.789], [2.057, 8.015, 8.155], [4.202, 3.994, 7.222], [4.645, 7.263, 2.468], [5.673, 0.953, 6.634], [5.825, 4.377, 4.29], [2.553, 5.062, 3.656], [6.015, 5.411, 1.803], [2.92, 6.04, 6.665], [0.583, 2.277, 7.648], [7.47, 3.536, 1.287], [4.858, 5.84, 2.646], [7.407, 3.98, 8.18], [6.448, 0.668, 2.116], [7.901, 7.399, 4.403], [7.451, 2.831, 7.31], [5.319, 1.612, 1.622], [3.272, 7.102, 4.422]], "H": [[5.155, 3.937, 6.737], [1.712, 0.051, 4.734], [5.227, 5.374, 6.298], [5.65, 3.293, 0.5], [0.788, 5.093, 2.702], [7.819, 5.402, 2.856]]}}, "run_times": ["melt and quenches on learned NEPs in LAMMPS, and an anneal on PET-MAD-S 1.6, 6 runs (102 to 103 atoms): 6,676 to 6,849 s each on 4 vCPUs (AMD EPYC).", "r²SCAN+rVV10 relaxation in VASP, 6 runs (102 to 103 atoms): 211 to 1,366 s each on 16 vCPUs (AMD EPYC).", "r²SCAN response to a field in VASP, 3 runs (102 to 103 atoms): 520 to 648 s each on 16 vCPUs (AMD EPYC).", "r²SCAN+rVV10 force constants in VASP, with no result: 326 s on 16 vCPUs (AMD EPYC).", "r²SCAN+rVV10 elastic constants in VASP, 6 runs (102 to 103 atoms): 492 to 1,819 s each on 16 vCPUs (AMD EPYC).", "HSE06 levels in VASP, 4 runs (102 to 103 atoms): 54 to 371 s each on 16 vCPUs (AMD EPYC, Intel Xeon).", "r²SCAN optical spectrum in VASP, 4 runs (102 to 103 atoms): 167 to 270 s each on 16 vCPUs (AMD EPYC, Intel Xeon).", "r²SCAN+rVV10 force constants in VASP, 2 runs (102 to 103 atoms): 389 to 464 s each on 16 vCPUs (AMD EPYC, Intel Xeon).", "r²SCAN response to a field in VASP, with no result: 39 s on 16 vCPUs (AMD EPYC)."]}